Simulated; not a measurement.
{"formula": "Ta2WTe2Se4", "space_group": "P3m1", "property": "electric field gradients and quadrupole couplings", "method": {"name": "r²SCAN+rVV10", "program": "dft", "known_error": "In our tests on 74 crystals, none a known magnet or with a U, 83 quadrupole couplings lay typically 10% from the measured ones, but small ones can be far off, and in four salts with nearly degenerate d orbitals Fe's Mössbauer splittings were mostly 1.6 to 3 times too large."}, "notes": ["The gradients are for atoms at rest. Vzz is the tensor's principal value of largest size. A coupling is the size of eQVzz/h, for the isotope's tabulated quadrupole moment Q (Stone, IAEA, INDC(NDS)-0833, 2021). A site's number counts its element's sites in the structure's order.", "Spin–orbit coupling is left out, which can move the gradients at and beside Ta, W and Te. In our tests it moved some heavy elements' by next to nothing, and Bi's in Bi₂Se₃ by over half.", "We haven't compared a gradient at W with measurement, so the known error doesn't cover it.", "The gradients are those of the magnetic state, whose order, uneven filling of the orbitals or slight distortion can give a site a gradient or an asymmetry that the structure's symmetry forbids. Where it makes a site's atoms differ, the largest is given. An NQR line leaves out the hyperfine field of that order, which would split it.", "The remaining notes are on the crystal's structure and ground state.", "The magnetic orders were compared without spin–orbit coupling, which is strong on Ta, and can change which is lowest.", "r²SCAN+rVV10 can give a metal moments that are too large, or that the real one lacks, and can choose the wrong order."], "caution": "The crystal's structure or ground state is in some doubt; see the notes after the results.", "structure": {"cell": {"a": 3.479, "c": 20.732}, "sites": [["Ta", "1a", 0, 0, 0], ["Ta", "1b", "1/3", "2/3", 0.3131], ["W", "1a", 0, 0, 0.6411], ["Te", "1b", "1/3", "2/3", 0.553], ["Te", "1b", "1/3", "2/3", 0.7291], ["Se", "1a", 0, 0, 0.2332], ["Se", "1a", 0, 0, 0.3931], ["Se", "1b", "1/3", "2/3", 0.0799], ["Se", "1b", "1/3", "2/3", 0.9199]], "relaxed_in": "r²SCAN+rVV10", "starting_structure": "a calculated one from the Alexandria database"}, "values": {"sites": {"Ta1": {"Vzz_1e21_V_per_m2": -17.4, "asymmetry": 0.0, "Vzz_axis": "along c", "isotope": "181Ta", "quadrupole_coupling_size_MHz": 1331, "highest_NQR_line_MHz": 285}, "Ta2": {"Vzz_1e21_V_per_m2": -17.1, "asymmetry": 0.0, "Vzz_axis": "along c", "isotope": "181Ta", "quadrupole_coupling_size_MHz": 1314, "highest_NQR_line_MHz": 281}, "W": {"Vzz_1e21_V_per_m2": -18.1, "asymmetry": 0.0}, "Te1": {"Vzz_1e21_V_per_m2": -16.5, "asymmetry": 0.0}, "Te2": {"Vzz_1e21_V_per_m2": -17.1, "asymmetry": 0.0}, "Se1": {"Vzz_1e21_V_per_m2": -6.4, "asymmetry": 0.0}, "Se2": {"Vzz_1e21_V_per_m2": -5.8, "asymmetry": 0.0}, "Se3": {"Vzz_1e21_V_per_m2": -6.32, "asymmetry": 0.0}, "Se4": {"Vzz_1e21_V_per_m2": -6.78, "asymmetry": 0.0}}}, "ground_state": {"method": "r²SCAN+rVV10", "program": "dft", "energy_above_hull_meV_per_atom": 22, "magnetic_order": "ferromagnetic", "kind_of_order_is_decided_in_this_method": false}, "notes_on_the_results": {"notes": ["By Löwdin's projections, Ta1's d orbitals hold 3.85 electrons, and dxy + dx²−y² − (dxz + dyz)/2 − dz² is 0.00, with z along the axis of Vzz; Ta2's d orbitals hold 3.85 electrons, and dxy + dx²−y² − (dxz + dyz)/2 − dz² is −0.01, with z along the axis of Vzz. These counts move charge from anions to cations, so they compare only between sites with like neighbours, and to about 0.03 electron. A positive imbalance makes Vzz more positive, but uneven p orbitals, which aren't counted, often outweigh it.", "At W, Te1, Te2, Se1, Se2, Se3 and Se4, a coarser mesh of k-points may change the gradient by up to a quarter, or by 0.04 × 10²¹ V/m² where it is small.", "The remaining notes are on the crystal's structure and ground state.", "The magnetic order is undecided, since the lowest states are too close to rank with confidence."]}, "run_times": {"this_property": ["r²SCAN+rVV10 single point with electric field gradients, 2 runs (9 atoms, spin-polarised): 85 s (900 k-points) and 3.1 min (2,116 k-points) on 16 vCPUs (AMD EPYC).", "r²SCAN+rVV10 single point (9 atoms, 450 k-points, spin-polarised): 98 s on 16 vCPUs (AMD EPYC).", "Together these used 99 vCPU-minutes."]}}